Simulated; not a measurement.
{"material": "amorphous Al₅₃Mg₄₇ oxynitride with 9% N", "nominal_atomic_percent": {"Al": 23.98, "Mg": 21.26, "N": 4.93, "O": 49.83}, "how_its_cells_were_made": "The learned potential PET-MAD-S 1.6 cooled 6 melts of about 101 atoms (starting temperature 3300 to 3600 K) at 73 to 230 K/ps, with its pressure corrected to DFT's, to 45% of their starting temperature, and then to 300 K in a few ps. VASP, in r²SCAN+rVV10 without spin, then relaxed each glass's atoms and volume at 0 K. Springs kept the hot anions from pairing. So fast a quench leaves more disorder than a real glass has, and the composition may really crystallise or unmix.", "cell": "Number 4 of 5. One cell's values scatter about the glass's.", "atoms_in_the_cell": {"Al": 23, "Mg": 21, "N": 5, "O": 48}, "structure": {"method": "A learned potential's quench, last relaxed in r²SCAN+rVV10 by our DFT code.", "cubic_cell_side_angstrom": 10.355, "positions_angstrom": {"Al": [[6.13, 5.4, 7.02], [3.51, 9.03, 2.85], [0.53, 5.06, 1.45], [7.2, 1.48, 0.69], [6.33, 5.96, 9.74], [0.07, 8.29, 5.94], [6.62, 9.16, 9.65], [6.08, 2.24, 5.93], [5.6, 9.38, 6.35], [2.96, 1.59, 9.34], [1.78, 5.86, 6.08], [3.74, 8.03, 10.29], [4.22, 4.27, 9.35], [6.07, 0.25, 3.79], [2.82, 9.03, 7.6], [10.09, 5.23, 4.52], [4.29, 4.21, 4.74], [8.48, 9.44, 7.9], [8.44, 2.27, 8.11], [8.15, 5.87, 2.37], [5.87, 3.95, 1.93], [9.39, 9.99, 0.64], [1.89, 6.26, 9.4]], "Mg": [[1.76, 0.23, 1.46], [4.45, 7.18, 5.13], [8.26, 9.13, 3.16], [1.18, 3.93, 7.88], [9.23, 7.38, 0.28], [2.68, 2.79, 2.4], [7.68, 7.33, 5.29], [6.07, 7.78, 2.07], [8.67, 4.45, 9.96], [4.74, 0.66, 1.27], [0.78, 0.72, 7.31], [7.69, 3.82, 4.56], [9.62, 2.5, 2.45], [0.73, 0.12, 4.09], [5.42, 1.09, 8.3], [3.42, 5.83, 2.25], [3.39, 1.03, 5.14], [0.08, 2.2, 9.95], [0.38, 7.74, 3.19], [9.27, 5.68, 7.34], [1.16, 2.78, 4.69]], "N": [[5.82, 4.03, 5.76], [7.68, 6.12, 0.61], [0.75, 6.87, 5.04], [9.92, 5.88, 2.75], [8.43, 9.08, 9.7]], "O": [[9.72, 9.19, 4.53], [0.35, 6.12, 10.32], [1.47, 2.09, 8.55], [5.3, 4.69, 0.39], [1.05, 1.61, 2.84], [6.56, 9.49, 7.85], [4.27, 0.18, 3.5], [8.6, 0.93, 1.63], [5.0, 0.83, 6.26], [6.48, 9.74, 2.29], [5.56, 7.81, 10.19], [6.91, 2.11, 7.43], [5.91, 2.23, 1.61], [2.0, 4.54, 2.2], [9.65, 3.4, 4.17], [10.05, 3.61, 0.86], [1.01, 4.29, 5.87], [8.57, 5.49, 5.49], [3.42, 5.6, 5.47], [8.1, 2.4, 9.85], [0.48, 0.36, 0.06], [3.93, 8.77, 6.24], [3.63, 9.36, 1.1], [7.47, 7.25, 3.3], [5.04, 5.53, 8.43], [6.61, 9.34, 4.93], [1.5, 1.07, 5.57], [6.03, 6.98, 6.21], [9.64, 8.69, 1.77], [2.85, 7.77, 8.8], [3.23, 2.83, 4.39], [3.45, 0.06, 8.55], [9.57, 3.66, 8.2], [7.4, 4.3, 2.69], [6.77, 1.76, 4.38], [2.93, 6.68, 0.62], [4.33, 7.51, 3.14], [9.21, 0.7, 7.68], [2.52, 4.59, 9.26], [3.04, 1.63, 0.78], [1.05, 6.03, 7.74], [7.49, 5.5, 8.31], [4.34, 2.6, 8.89], [4.67, 4.58, 3.04], [8.93, 8.05, 6.88], [1.16, 9.17, 7.04], [6.06, 0.41, 10.12], [1.81, 9.21, 3.04]]}}, "density": {"method": "The volume that VASP's r²SCAN+rVV10 gave after the learned potential's quench.", "known_error": "It was 4% from the measured density (root mean square) in 45 oxide glasses and dense films.", "g_per_cm3": 2.95}, "thermal_conductivity": {"method": "Calculated by the harmonic theory of Allen and Feldman, in r²SCAN+rVV10 without spin, by our plane-wave PAW DFT code. That relaxed the cell's atoms again at its volume, to 0.003 eV/Å, and found its force constants by perturbation theory, at 500 eV and Γ. They were interpolated to 4×4×4 wavevectors, with the long-ranged forces of the Born charges. A mode's diffusivity sums its couplings to the others by the heat flux, and we gave that sum's delta function a Gaussian's standard deviation of 1.5 meV, which is four spacings of the lower half of the modes. The modes have Bose–Einstein statistics, and the structure is frozen at every temperature. Anharmonicity, the long free paths of sound waves, any electrons' heat and a film's interfaces are left out.", "known_error": "It usually reads low, and it failed its check on films. For about 55 bulk oxide glasses at room temperature, it gave a median 0.8 of the measured value, and 0.65 to 1.1 for eight in ten. About a quarter of those were measured as diffusivities, which we multiplied by our own heat capacities. For 19 oxide and nitride films the median was 0.8 too, but that range was 0.5 to 1.6, and it predicted the changes between one laboratory's films no better than assuming none. In–Zn and In–Ga–Zn oxides read 0.45 to 0.75, and no oxide of Hf or Zr could be checked. Other temperatures are nearly unchecked, and the cold values can be much lower still, as Si₃N₄'s was at 100 K.", "cautions": ["Some of these results are doubtful; see the notes after them."], "at_300_k_w_per_m_k": 1.46, "along_x_y_and_z_at_300_k_w_per_m_k": [1.51, 1.49, 1.38], "by_temperature_w_per_m_k": {"100 K": 0.608, "150 K": 0.939, "200 K": 1.18, "250 K": 1.34, "300 K": 1.46, "400 K": 1.61, "500 K": 1.69, "600 K": 1.74}, "notes_on_the_results": {"cautions": ["In this cell, the Bragg reflections are near or over our limit for a glass, so there may be some crystalline order."]}}, "dielectric_response": {"method": "Perturbation theory in r²SCAN+rVV10 by our DFT code, on a shifted 2×2×2 mesh, with the ions' part from the harmonic modes at Γ. One soft mode can dominate that part in a cell.", "known_error": "These weren't themselves checked against measurements. In 356 oxide cells both constants were a median 2% above those of a method in VASP, whose static constant erred by about 25% against measured oxides. That one was 1.6 to 1.8 times too high for five of nine films with much La or Zr, and only 0.4 to 0.6 of the four highest measured constants, those of Nb₂O₅, SrTa₂O₆, LaLuO₃ and a bismuth borate.", "electronic_dielectric_constant": 2.92, "static_dielectric_constant": 9.01, "mean_born_charges_e": {"Al": 2.55, "Mg": 1.97, "N": -2.13, "O": -1.86}}, "notes_on_the_results": {"remarks": ["1 of the 6 melts showed Bragg peaks at first, and ended amorphous only when cooled again, faster.", "One melt gave no relaxation. The relaxation stalled."]}, "run_times": ["r²SCAN+rVV10 relaxation, perturbation theory with a field and Allen–Feldman sums in our DFT code (97 atoms): 359 s on 16 vCPUs (AMD EPYC)."]}